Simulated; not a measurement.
{"material": "amorphous Ge₃₇Se₆₃", "family": "infrared chalcogenide glasses", "design": {"base": "Ge", "second": "Se", "second_percent": 63, "third": null, "third_percent": 0, "fourth": null, "fourth_percent": 0}, "nominal_atomic_percent": {"Ge": 37.0, "Se": 63.0}, "method": "One cell of this glass, which learned potentials quenched from the melt and DFT then relaxed. One cell's values scatter about the glass's. The melts were cooled under a load, which was chosen to bring six trial glasses near their measured densities. So fast a quench leaves more disorder than a real glass has, and the composition may really crystallise or unmix. VASP then calculated the cells in r²SCAN+rVV10 at one k-point, without spin. A cell counts as relaxed if no force is over 0.15 eV/Å. A learned potential proposes how the ions follow a strain or a field, and directions in which it slides are pinned. That can leave one cell's modulus a fifth too high. The moduli are Voigt's averages, an upper bound. Neighbours are counted within 0.4 Å of the sum of their covalent radii but not across four-membered rings, and their means are over the atoms. The mean bond length averages each kind of bond's median. The formation energy is from the elements' crystals and molecules, whose runs had their own cutoff and k-meshes, with no correction. The electrons' responses are plain r²SCAN's. The spectrum is of independent electrons on a finer mesh, with the empty bands raised by HSE06's shift. Tauc's line is fitted where α is 100,000 to 400,000 per cm. The index is at 1550 nm, from that spectrum alone. The index leaves out the defects' absorption, below the Tauc gap or under 0.25 eV in r²SCAN. A nearly gapless cell's index can be a fifth from the others'.", "check_against_measurements": {"summary": "Against measurements on chalcogenide films and glasses, this method's mean error, and its root-mean-square error in a change, were: density 3% low and 4% (32 cases, and 1 with no value); Young's modulus 14% low and 20% (32 cases); index 7% high and 11% (18 cases); dielectric constant κ 4% high and 24% (8 cases, and 2 with no value); Tauc gap 22% low and 29% (27 cases). Over amorphous materials of all sorts, they were 1% high and 2% for 50 bond lengths, and 1% high and 13% for 53 coordination numbers. Between like materials the Tauc gap did no better than predicting no change. There were too few cases to judge dielectric constant κ. No formation energy or thermal conductivity was compared.", "properties": {"density": {"bar": "met", "least_change_taken_as_resolved": "10%"}, "Young's modulus": {"bar": "missed, with an error in a change of 20%, against a bar of 13% and 44% for predicting no change", "least_change_taken_as_resolved": "22%"}, "refractive index": {"bar": "missed, with an error in a change of 11%, against a bar of 3.5% and 22% for predicting no change", "least_change_taken_as_resolved": "13%"}, "mean bond length": {"bar": "missed, with an error in a change of 2.7% among films, against a bar of 2% and 22% for predicting no change", "least_change_taken_as_resolved": "4%"}, "mean coordination number": {"bar": "missed, with an error in a change of 13% (15% among films), against a bar of 10% and 69% for predicting no change", "least_change_taken_as_resolved": "17%"}}, "failed": {"Tauc gap, between like materials": "an error in a change of 29%, against a bar of 9% and 24% for predicting no change"}}, "atoms_in_the_cell": {"Ge": 37, "Se": 63}, "density_g_per_cm3": 4.357, "youngs_modulus_gpa": 20.848, "mean_coordination": 2.7, "mean_bond_length_angstrom": 2.389, "formation_energy_ev_per_atom": -0.187, "static_dielectric_constant": 11.13, "refractive_index": 2.697, "tauc_gap_ev": 1.277, "bulk_modulus_gpa": 15.037, "shear_modulus_gpa": 8.215, "electronic_dielectric_constant": 6.952, "hse06_gap_between_levels_at_gamma_ev": 1.374, "failures": [], "structure_from_the_learned_potential": {"cubic_cell_side_angstrom": 14.193, "positions_angstrom": {"Ge": [[3.654, 1.078, 4.426], [11.988, 5.71, 0.982], [13.654, 10.563, 5.349], [10.43, 0.084, 9.997], [13.113, 9.287, 1.644], [3.212, 6.417, 12.067], [5.177, 6.628, 1.045], [10.36, 2.448, 4.472], [11.075, 10.735, 10.631], [8.389, 5.294, 14.098], [5.277, 10.169, 6.266], [9.017, 4.937, 11.132], [5.024, 8.468, 9.528], [0.161, 5.517, 12.99], [3.599, 11.863, 9.083], [10.344, 2.959, 1.84], [2.879, 14.149, 13.022], [13.966, 6.827, 5.999], [8.447, 11.034, 4.874], [6.005, 0.429, 0.014], [12.26, 2.647, 11.247], [1.917, 2.944, 11.574], [12.009, 12.421, 3.063], [1.079, 13.192, 3.303], [6.718, 7.991, 3.844], [11.808, 12.591, 12.831], [10.434, 14.094, 6.443], [4.528, 4.832, 4.219], [2.519, 1.013, 8.147], [12.712, 8.446, 8.203], [9.4, 3.462, 8.38], [0.618, 11.377, 0.17], [7.64, 12.152, 12.049], [1.935, 8.998, 7.528], [8.502, 13.955, 2.827], [1.404, 3.519, 5.649], [4.574, 0.439, 11.2]], "Se": [[6.159, 12.312, 14.062], [11.15, 8.45, 9.982], [4.954, 9.584, 4.021], [6.929, 8.153, 1.498], [0.518, 12.751, 5.624], [8.473, 6.898, 12.351], [7.135, 11.537, 6.804], [13.685, 4.727, 4.967], [0.266, 6.775, 8.361], [1.321, 8.391, 5.091], [7.446, 1.459, 1.534], [0.968, 10.559, 2.399], [8.584, 1.355, 9.166], [2.646, 11.803, 13.231], [10.578, 14.043, 1.791], [0.127, 4.136, 10.657], [9.796, 4.138, 6.159], [13.854, 10.487, 7.926], [3.245, 9.873, 10.35], [4.688, 6.23, 10.227], [9.719, 5.7, 1.874], [4.011, 7.94, 13.674], [9.194, 3.378, 12.946], [10.356, 0.231, 12.397], [12.411, 1.104, 9.285], [3.427, 6.147, 2.584], [3.653, 2.349, 9.896], [6.475, 1.465, 12.108], [8.463, 0.853, 4.984], [3.671, 13.126, 3.542], [7.18, 9.322, 9.869], [13.357, 7.061, 2.434], [8.752, 8.678, 4.806], [11.07, 10.295, 2.1], [7.477, 11.831, 2.853], [13.702, 9.483, 13.544], [3.246, 4.876, 6.244], [1.723, 13.299, 9.373], [6.658, 5.778, 4.725], [12.727, 3.526, 1.439], [13.342, 13.254, 0.351], [10.663, 11.853, 5.276], [5.572, 13.042, 9.735], [6.807, 9.85, 12.132], [4.965, 8.019, 7.219], [12.166, 1.067, 5.13], [3.287, 4.211, 13.021], [10.2, 10.785, 12.887], [4.376, 0.958, 6.738], [11.773, 7.739, 6.155], [9.828, 12.112, 9.146], [1.126, 7.305, 11.551], [7.59, 4.776, 9.243], [6.208, 4.581, 0.485], [3.808, 1.164, 0.602], [12.034, 6.442, 12.955], [0.653, 2.288, 7.547], [11.059, 4.569, 9.838], [3.337, 11.447, 6.746], [13.112, 11.887, 10.97], [1.57, 2.045, 3.813], [5.282, 2.648, 3.614], [0.85, 1.108, 12.585]]}}, "structure_relaxed_by_dft": {"cubic_cell_side_angstrom": 14.294, "positions_angstrom": {"Ge": [[3.544, 1.241, 4.463], [12.1, 5.747, 1.049], [13.82, 10.609, 5.586], [10.611, 0.086, 10.094], [13.288, 9.352, 1.599], [3.305, 6.298, 12.012], [5.262, 6.678, 0.879], [10.474, 2.399, 4.658], [11.334, 10.864, 10.774], [8.48, 5.283, 14.274], [5.277, 10.154, 6.476], [9.069, 5.001, 11.261], [5.234, 8.097, 9.619], [0.184, 5.493, 13.153], [3.004, 11.917, 9.543], [10.46, 2.949, 2.038], [2.899, 14.22, 13.05], [14.023, 6.978, 6.044], [8.375, 11.113, 4.863], [6.046, 0.389, 14.192], [12.326, 2.673, 11.435], [1.898, 2.949, 11.725], [12.117, 12.39, 3.252], [1.12, 13.224, 3.404], [6.666, 8.094, 3.811], [12.001, 12.722, 12.972], [10.252, 14.078, 6.52], [4.523, 4.941, 4.007], [2.296, 1.383, 8.138], [12.955, 8.486, 8.4], [9.523, 3.446, 8.551], [0.673, 11.471, 0.112], [7.345, 12.404, 11.603], [2.213, 9.025, 7.752], [8.594, 14.067, 2.796], [1.313, 3.773, 5.512], [4.493, 0.501, 11.197]], "Se": [[6.152, 12.387, 13.796], [11.457, 8.553, 10.23], [4.933, 9.674, 4.165], [6.9, 8.295, 1.463], [0.626, 12.787, 5.719], [8.476, 6.916, 12.54], [7.125, 11.628, 6.824], [13.683, 4.972, 4.835], [0.2, 6.644, 8.382], [1.298, 8.553, 5.177], [7.634, 1.395, 1.328], [1.047, 10.616, 2.343], [8.704, 1.365, 9.385], [2.605, 11.858, 13.099], [10.771, 14.126, 1.954], [0.081, 4.149, 10.84], [9.839, 4.087, 6.305], [14.226, 10.486, 8.183], [3.569, 9.456, 10.454], [4.676, 5.818, 10.132], [9.827, 5.693, 1.972], [4.466, 7.9, 13.336], [9.239, 3.403, 13.032], [10.47, 0.209, 12.49], [12.511, 1.253, 9.399], [3.447, 6.276, 2.361], [3.587, 2.475, 9.991], [6.382, 1.564, 12.145], [8.432, 0.887, 4.933], [3.69, 13.337, 3.728], [7.462, 8.9, 9.976], [13.532, 7.133, 2.421], [8.727, 8.771, 4.74], [11.242, 10.306, 2.158], [7.498, 11.975, 2.811], [13.882, 9.556, 13.598], [3.197, 5.128, 5.976], [1.374, 13.872, 9.176], [6.658, 5.833, 4.57], [12.813, 3.535, 1.52], [13.491, 13.341, 0.454], [10.599, 11.85, 5.304], [5.234, 13.141, 9.709], [7.106, 9.985, 12.02], [5.208, 7.9, 7.24], [12.163, 0.933, 5.451], [3.24, 4.207, 13.213], [10.449, 10.899, 12.997], [4.204, 1.335, 6.762], [11.865, 7.972, 6.346], [10.148, 12.193, 9.166], [1.179, 7.243, 11.726], [7.681, 4.762, 9.36], [6.327, 4.575, 0.635], [3.847, 0.968, 0.631], [12.149, 6.466, 13.114], [0.604, 2.942, 7.592], [11.135, 4.624, 10.009], [3.285, 11.339, 7.011], [13.343, 12.096, 11.106], [1.416, 2.118, 3.823], [5.17, 2.706, 3.456], [0.864, 1.114, 12.776]]}}, "run_times": ["melt and quench on a learned NEP in LAMMPS, and an anneal on PET-MAD-S 1.6, 6 runs (100 atoms): 695 to 2,226 s each on 4 vCPUs (AMD EPYC, Intel Xeon).", "r²SCAN+rVV10 relaxation in VASP, 6 runs (100 atoms): 314 to 1,450 s each on 16 vCPUs (AMD EPYC, Intel Xeon).", "r²SCAN response to a field in VASP, 4 runs (100 atoms): 1,008 to 1,135 s each on 16 vCPUs (Intel Xeon).", "r²SCAN+rVV10 force constants in VASP, 4 runs (100 atoms): 441 to 494 s each on 16 vCPUs (AMD EPYC, Intel Xeon).", "r²SCAN+rVV10 elastic constants in VASP, 6 runs (100 atoms): 695 to 1,020 s each on 16 vCPUs (AMD EPYC, Intel Xeon).", "HSE06 levels in VASP, 4 runs (100 atoms): 159 to 249 s each on 16 vCPUs (AMD EPYC, Intel Xeon).", "r²SCAN optical spectrum in VASP, 4 runs (100 atoms): 367 to 663 s each on 16 vCPUs (AMD EPYC, Intel Xeon)."]}